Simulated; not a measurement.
{"formula": "V2Ru", "space_group": "I4/mmm", "property": "Mössbauer parameters", "of": {"nucleus": "99Ru"}, "method": {"name": "r²SCAN", "program": "dft", "known_error": "In our tests its isomer shifts missed 11 measured ones by 0.06 mm/s on average, of a range of 1.9."}, "notes": ["The parameters are for atoms at rest. Velocities are for the γ ray of 89.4 keV. The coupling is eQVzz, for the excited level's tabulated quadrupole moment Q of +231 mb (Stone, IAEA, INDC(NDS)-0833, 2021).", "The isomer shift is against Ru metal, from the density at the nucleus by a straight line that is fitted to the measured shifts of 11 sites. Four of those are complex ions, which we calculated in salts of our own choice. We haven't compared this nucleus's calculated couplings with measured ones."], "values": {"sites": {"Ru": {"isomer_shift_mm_per_s": 0.13, "quadrupole_coupling_mm_per_s": -0.15, "Vzz_1e21_V_per_m2": -1.92, "asymmetry": 0, "Vzz_axis": "along c"}}}, "structure": {"cell": {"a": 2.961, "c": 9.026}, "sites": [["V", "4e", 0, 0, 0.3311], ["Ru", "2a", 0, 0, 0]], "relaxed_in": "r²SCAN", "starting_structure": "a calculated one, made by putting other elements into a structure from the Materials Project or the Crystallography Open Database and relaxing it with the learned potential PET-OMat"}, "ground_state": {"method": "r²SCAN", "program": "dft", "energy_above_hull_meV_per_atom": 0, "magnetic_order": "none"}, "notes_on_the_results": {"notes": ["By Löwdin's projections, Ru's d orbitals hold 7.34 electrons, and dxy + dx²−y² − (dxz + dyz)/2 − dz² is +0.04, with z along the axis of Vzz. These counts move charge from anions to cations, so they compare only between sites with like neighbours, and to about 0.03 electron. A positive imbalance makes Vzz more positive, but uneven p orbitals, which aren't counted, often outweigh it."]}, "run_times": {"this_property": ["r²SCAN single point with electric field gradients (3 atoms, 25,600 k-points): 10 s on 16 vCPUs (AMD EPYC).", "r²SCAN single point with electric field gradients (3 atoms, 9,600 k-points): 13 s on 4 vCPUs (AMD EPYC).", "r²SCAN single point (3 atoms, 6,561 k-points): 14 s on 4 vCPUs (AMD EPYC).", "Together these used 4.5 vCPU-minutes."]}}